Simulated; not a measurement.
{"material": "amorphous Al₄₇Lu₂₄Hf₁₇Sc₁₂ oxide", "family": "amorphous high-κ oxides", "design": {"base": "Al", "second": "Hf", "second_percent": 17, "third": "Lu", "third_percent": 24, "fourth": "Sc", "fourth_percent": 12, "nitrogen": 0}, "nominal_atomic_percent": {"Al": 18.18, "Hf": 6.58, "Lu": 9.28, "O": 61.32, "Sc": 4.64}, "method": "One cell of this glass, which learned potentials quenched from the melt and DFT then relaxed. One cell's values scatter about the glass's. Springs kept the hot anions from pairing. So fast a quench leaves more disorder than a real glass has, and the composition may really crystallise or unmix. VASP then calculated the cells in r²SCAN+rVV10 at one k-point, without spin. A cell counts as relaxed if no force is over 0.15 eV/Å. A learned potential proposes how the ions follow a strain or a field, and directions in which it slides are pinned. That can leave one cell's modulus a fifth too high. The moduli are Voigt's averages, an upper bound. Neighbours are counted within 1.32 times the cation's usual distance to its three nearest anions, and their means are over the cations. The mean bond length averages each kind of bond's median. The formation energy is from the elements' crystals and molecules, whose runs had their own cutoff and k-meshes, with no correction. The electrons' responses are plain r²SCAN's. The spectrum is of independent electrons on a finer mesh, with the empty bands raised by HSE06's shift. Tauc's line is fitted where α is 30,000 to 200,000 per cm, and no gap is given where it ends well below the cells' lowest transitions. The index is at 633 nm, from ε∞ in a finite field, with that spectrum's dispersion.", "check_against_measurements": {"summary": "Against measurements on dense films and bulk glasses of oxides and oxynitrides, this method's mean error, and its root-mean-square error in a change, were: density 1% low and 5% (45 cases); Young's modulus 18% low and 21% (29 cases); index 1% high and 3% (34 cases); dielectric constant κ 3% low and 37% (76 cases); Tauc gap 13% low and 23% (31 cases, and 1 with no value). Over amorphous materials of all sorts, they were 1% high and 2% for 50 bond lengths, and 1% high and 13% for 53 coordination numbers. No formation energy or thermal conductivity was compared.", "properties": {"density": {"bar": "met", "least_change_taken_as_resolved": "12%"}, "Young's modulus": {"bar": "missed, with an error in a change of 21% (23% among films), against a bar of 11% and 64% for predicting no change", "least_change_taken_as_resolved": "26%"}, "refractive index": {"bar": "missed, with an error in a change of 4.1% among films, against a bar of 3.5% and 19% for predicting no change", "least_change_taken_as_resolved": "7%"}, "dielectric constant κ": {"bar": "missed, with an error in a change of 37% (45% among films), against a bar of 15% and 90% for predicting no change", "least_change_taken_as_resolved": "57%"}, "Tauc gap": {"bar": "missed, with an error in a change of 23%, against a bar of 9% and 39% for predicting no change", "least_change_taken_as_resolved": "26%"}, "mean bond length": {"bar": "missed, with an error in a change of 2.7% among films, against a bar of 2% and 22% for predicting no change", "least_change_taken_as_resolved": "4%"}, "mean coordination number": {"bar": "missed, with an error in a change of 13% (15% among films), against a bar of 10% and 69% for predicting no change", "least_change_taken_as_resolved": "17%"}}}, "atoms_in_the_cell": {"Al": 18, "Hf": 6, "Lu": 9, "O": 60, "Sc": 5}, "density_g_per_cm3": 5.924, "youngs_modulus_gpa": 128.745, "mean_coordination": 5.289, "mean_bond_length_angstrom": 2.032, "formation_energy_ev_per_atom": -3.515, "bulk_modulus_gpa": 96.348, "shear_modulus_gpa": 50.397, "failures": [], "structure_from_the_learned_potential": {"cubic_cell_side_angstrom": 10.693, "positions_angstrom": {"Al": [[8.989, 6.042, 7.77], [2.809, 7.486, 2.259], [3.798, 7.924, 10.089], [1.8, 6.131, 8.681], [2.329, 1.386, 8.52], [6.249, 3.456, 1.985], [5.314, 1.882, 4.204], [7.473, 0.824, 2.229], [10.382, 3.186, 8.69], [0.138, 3.443, 4.092], [9.038, 8.237, 5.25], [5.733, 10.066, 8.946], [9.891, 2.417, 0.946], [3.626, 1.891, 1.071], [9.686, 10.318, 1.797], [5.902, 4.731, 7.766], [1.256, 8.994, 4.704], [0.179, 6.593, 3.256]], "Hf": [[8.231, 3.552, 6.169], [3.354, 6.816, 6.35], [6.885, 6.134, 10.657], [3.319, 4.093, 3.34], [8.905, 0.462, 5.405], [1.157, 4.631, 0.972]], "Lu": [[8.161, 5.869, 3.055], [5.897, 8.916, 4.32], [9.807, 7.556, 0.057], [8.609, 10.687, 9.35], [6.274, 9.002, 0.876], [3.404, 10.133, 6.324], [0.147, 8.965, 7.651], [7.157, 2.798, 9.86], [1.41, 9.992, 0.129]], "O": [[5.055, 5.907, 6.805], [3.303, 1.497, 7.032], [10.369, 5.133, 4.088], [0.062, 3.229, 2.29], [9.693, 4.371, 7.561], [8.435, 6.283, 9.449], [3.576, 5.617, 4.728], [8.113, 10.279, 0.95], [5.154, 7.091, 0.176], [7.474, 5.413, 6.974], [6.608, 6.909, 4.033], [5.268, 2.771, 0.625], [2.275, 10.338, 4.406], [7.333, 4.686, 1.276], [10.366, 9.481, 5.216], [6.05, 10.375, 2.499], [2.27, 5.079, 10.012], [9.39, 7.455, 6.772], [7.082, 9.085, 9.481], [2.453, 8.006, 0.563], [4.536, 9.522, 10.093], [2.073, 5.34, 7.131], [10.57, 0.814, 0.781], [9.36, 10.601, 7.302], [1.515, 7.712, 3.537], [9.782, 2.471, 5.19], [10.556, 3.628, 10.442], [4.791, 3.155, 5.328], [4.163, 8.514, 2.725], [2.439, 5.711, 2.293], [6.826, 3.177, 7.674], [0.013, 8.965, 1.548], [5.234, 10.392, 7.356], [2.886, 0.312, 1.32], [3.167, 7.298, 8.559], [8.963, 0.41, 3.227], [0.259, 6.879, 8.905], [1.852, 3.359, 4.609], [5.232, 4.542, 2.936], [6.435, 0.992, 9.191], [1.23, 2.677, 8.031], [6.664, 2.168, 3.113], [4.876, 0.293, 4.814], [3.189, 1.965, 9.951], [7.76, 9.438, 5.196], [10.546, 6.111, 1.548], [7.298, 1.628, 5.815], [5.913, 4.724, 9.557], [10.21, 9.334, 9.658], [1.8, 10.407, 8.593], [7.807, 7.396, 1.248], [4.321, 3.644, 7.969], [2.745, 3.431, 1.373], [9.059, 2.105, 9.11], [4.406, 8.349, 5.663], [1.841, 8.39, 6.293], [9.409, 7.451, 3.756], [4.018, 2.006, 2.942], [7.547, 4.389, 4.521], [8.119, 2.19, 1.074]], "Sc": [[2.744, 3.47, 6.536], [3.705, 10.521, 3.052], [3.942, 3.859, 9.899], [5.481, 1.712, 7.109], [5.72, 5.353, 4.88]]}}, "structure_relaxed_by_dft": {"cubic_cell_side_angstrom": 10.656, "positions_angstrom": {"Al": [[9.067, 6.059, 7.834], [2.848, 7.455, 2.248], [3.78, 7.826, 10.038], [1.701, 6.088, 8.573], [2.407, 1.409, 8.495], [6.199, 3.452, 1.942], [5.313, 1.977, 4.19], [7.466, 0.811, 2.251], [10.365, 3.179, 8.599], [0.105, 3.453, 4.105], [9.005, 8.237, 5.19], [5.828, 9.824, 8.923], [9.82, 2.38, 0.956], [3.602, 1.902, 1.068], [9.698, 10.279, 1.848], [5.753, 4.752, 7.745], [1.285, 9.0, 4.68], [0.254, 6.604, 3.195]], "Hf": [[8.163, 3.55, 6.325], [3.314, 6.798, 6.283], [6.871, 6.03, 0.013], [3.301, 4.086, 3.352], [8.987, 0.512, 5.419], [1.078, 4.595, 0.98]], "Lu": [[8.218, 5.801, 3.093], [5.901, 8.918, 4.394], [9.659, 7.599, 0.103], [8.66, 0.062, 9.438], [6.2, 8.882, 1.006], [3.32, 10.09, 6.427], [0.104, 8.905, 7.601], [7.009, 2.736, 9.715], [1.459, 9.935, 0.104]], "O": [[5.105, 5.993, 6.687], [3.517, 1.538, 7.111], [10.335, 5.148, 4.016], [10.64, 3.192, 2.297], [9.784, 4.422, 7.491], [8.424, 6.228, 9.506], [3.543, 5.692, 4.628], [8.106, 10.116, 1.076], [5.099, 6.953, 0.171], [7.479, 5.294, 7.238], [6.662, 6.942, 4.065], [5.241, 2.723, 0.607], [2.307, 10.362, 4.443], [7.4, 4.573, 1.287], [10.355, 9.486, 5.193], [6.03, 10.372, 2.583], [2.102, 5.076, 9.958], [9.273, 7.444, 6.717], [7.197, 8.965, 9.574], [2.458, 7.966, 0.557], [4.582, 9.399, 10.07], [1.953, 5.375, 6.978], [10.48, 0.782, 0.682], [9.339, 10.57, 7.328], [1.574, 7.742, 3.515], [9.761, 2.5, 5.247], [10.498, 3.509, 10.376], [4.628, 3.321, 5.137], [4.24, 8.494, 2.636], [2.33, 5.708, 2.292], [6.465, 3.106, 7.534], [0.087, 8.954, 1.579], [5.275, 9.986, 7.317], [2.889, 0.31, 1.354], [3.103, 7.237, 8.512], [9.01, 0.514, 3.225], [0.133, 6.83, 8.771], [1.819, 3.358, 4.576], [5.207, 4.599, 2.822], [6.457, 0.836, 9.016], [1.246, 2.615, 7.942], [6.68, 2.211, 3.087], [4.934, 0.433, 4.955], [3.151, 2.009, 9.948], [7.781, 9.485, 5.162], [10.461, 6.104, 1.507], [7.332, 1.603, 5.786], [5.873, 4.662, 9.544], [10.254, 9.313, 9.633], [1.91, 10.371, 8.48], [7.727, 7.298, 1.331], [4.028, 4.024, 8.012], [2.718, 3.446, 1.382], [8.903, 2.215, 8.77], [4.235, 8.37, 5.503], [1.794, 8.36, 6.279], [9.444, 7.474, 3.707], [4.038, 1.998, 2.912], [7.51, 4.401, 4.655], [8.072, 2.02, 0.901]], "Sc": [[2.722, 3.482, 6.519], [3.739, 10.519, 3.075], [3.852, 3.957, 9.923], [5.665, 1.294, 6.966], [5.67, 5.373, 4.795]]}}, "run_times": ["melt and quench on the learned potential PET-MAD-S 1.6 (with VASP's single points, to correct its pressure), 6 runs (98 to 101 atoms): 8,162 to 8,562 s each on 4 vCPUs (AMD EPYC).", "r²SCAN+rVV10 relaxation in VASP, 6 runs (98 to 101 atoms): 876 to 6,736 s each on 16 vCPUs (AMD EPYC, Intel Xeon).", "r²SCAN response to a field in VASP, 4 runs (98 to 101 atoms): 1,085 to 3,129 s each on 16 vCPUs (AMD EPYC).", "r²SCAN+rVV10 force constants in VASP, 4 runs (98 to 101 atoms): 972 to 1,350 s each on 16 vCPUs (AMD EPYC, Intel Xeon).", "r²SCAN+rVV10 elastic constants in VASP, 6 runs (98 to 101 atoms): 835 to 2,836 s each on 16 vCPUs (AMD EPYC, Intel Xeon).", "HSE06 levels in VASP, 4 runs (98 to 101 atoms): 202 to 469 s each on 16 vCPUs (AMD EPYC, Intel Xeon).", "r²SCAN optical spectrum in VASP, 4 runs (98 to 101 atoms): 881 to 1,321 s each on 16 vCPUs (AMD EPYC, Intel Xeon)."]}